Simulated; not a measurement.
{"material": "amorphous Al₃O₃N", "defect": "Eu in place of Al", "method": "These results are calculated by density functional theory, in the hybrid HSE06 unless a key names another functional. The film is modelled by 6 periodic cells, with no surface, which were chosen from 12 for a low energy and a wide gap. First the learned potential PET-MAD-S 1.6 quenched them from the melt at about 60 K/ps, with springs to keep hot anions from pairing. r²SCAN then aged each by keeping whichever of over 100 local disturbances lowered it, and r²SCAN+rVV10 relaxed it to zero stress. Plain r²SCAN then relaxed its atoms once more. Each site is a random Al atom of a cell. The film only relaxes about the defect, and isn't melted or annealed with it, so an impurity that was there during growth may be bonded otherwise. Our plane-wave PAW DFT code relaxed each charge at fixed volume and spin, first in r²SCAN (500 eV) from distorted starts and from the neighbouring charges' structures, and then in HSE06 (450 eV) from the best of those, at the k-point (¼, ¼, ¼), with Γ too for the band edges. Spin–orbit coupling and zero-point motion are left out. Charged cells have Kumagai and Oba's correction, and vertical levels that of Gake et al., both in our own code, with the film's dielectric constants from perturbation theory in r²SCAN, at Γ in one to three of its cells.", "known_error": "In our tests, mostly on vacancies, H and main-group guests in oxides and nitrides, a site's thermodynamic level in HSE06 moved by 0.05 eV in VASP at the same structures (root mean square), by 0.2 in a cell four times as large, and by 0.2 with 60% more starts, which moved a mean of six sites by 0.1. Most hardly moved, and a few by 1 eV or more. Those starts moved HSE06's vertical levels by 0.4 eV, and formation energies in both HSE06 and r²SCAN by 0.2, apart from two sites in Si₃N₄. Where we compared them, HSE06's gaps of such cells lay from about 1.5 eV under measured ones (SiO₂ and AlN) to about 1 over (Nb₂O₅), so whether a level near an edge is in a real film's gap isn't settled.", "check_against_measurements": "We found no measured level of an identified defect in an amorphous nitride. In HSE06, eleven vertical levels in amorphous oxides were 0.9 eV from measured absorption, photoemission and detrapping energies (root mean square), which misses our bar of 0.6, though an absorption also has the attraction that these leave out. The error in a change was 1.2 eV, against 2.1 for predicting none. HSE06's thermodynamic levels in two silicate glasses failed against redox potentials in melts: under 80% of pairs were in order, and changes were worse than predicting none. A melt compensates each charge and these cells don't, and the errors follow the defect's charge, by about 1 eV for each unit.", "warnings": ["Where a relaxed state has an unpaired hole on the film's anions, its spin was only tried parallel to the 4f shell's."], "definitions": "A level is the Fermi level at which two relaxed charges are equal in energy, whatever barrier lies between them. A vertical level keeps the atoms of its first charge, and has no attraction between electron and hole. Each method's edges are its own highest filled and lowest empty levels of the same cell with nothing added. They can be tail states, and they and the film's own traps can lie on the miscoordinated atoms that a fast quench leaves. U is the level at which a charge gains an electron less that at which it loses one. It is given only at sites where every carrier is on or beside the defect, and the spin on the Eu changes in both steps with no bond between anions made or broken, so its mean needn't be the difference of the mean levels. A carrier counts as spread if under about half of it lies in a sphere of 15 atoms' volume. So small a cell can't hold a shallow, hydrogen-like state. A state with no unpaired electron is spin-restricted. Each method has its own state of each charge, which is the lowest that it found, except that one with a spread carrier has to be 0.7 eV lower to count, and one with a carrier trapped elsewhere 0.5 eV. Charges that weren't tried can be lower, as the film itself can trap further carriers. A bond is any contact within 0.45 Å of the covalent radii's sum that no third atom bridges at over 80°. Formation energies have the Fermi level at the method's own valence edge, and exchange atoms with distorted bcc Eu and fcc Al. They leave out what the glass itself gained, where undoing the defect shows a gain. If the Eu held all the change, its formal valence would be the charge plus 3. An atom's spin or share is that in its Voronoi cell.", "charges_tried": ["+1", "0", "−1"], "site": "4 of 6", "place_angstrom": [1.64, 0.78, 2.92], "bonds_of_the_Al_that_was_there_in_r2scan": "O at 1.77, O at 1.80, N at 1.83, N at 1.87 Å", "the_host_cells_atoms_by_number_of_bonds_in_r2scan": {"Al": {"4": 29, "5": 16, "6": 3}, "N": {"4": 16}, "O": {"2": 1, "3": 42, "4": 5}}, "structure_before_relaxing_made_from_the_r2scan_host": {"lattice_angstrom": [[10.867, 0.032, 0.323], [0.03, 10.801, -0.168], [0.323, -0.176, 10.201]], "positions_angstrom": {"Al1": [8.42, 8.91, 3.01], "Al2": [0.63, 2.0, 0.18], "Al3": [10.52, 3.15, 3.04], "Al4": [3.74, 2.81, 6.39], "Al5": [0.48, 2.15, 5.44], "Al6": [8.41, 2.18, 0.56], "Al7": [3.02, 9.29, 7.43], "Al8": [0.79, 8.42, 1.9], "Al9": [9.64, 0.37, 3.91], "Al10": [4.62, 0.62, 4.37], "Al11": [5.89, 6.24, 8.7], "Al12": [7.12, 0.66, 9.19], "Al13": [9.98, 8.2, 4.77], "Al14": [3.56, 6.54, 3.0], "Al15": [8.2, 8.59, 8.22], "Al16": [5.69, 3.24, 8.76], "Al17": [5.46, 9.63, 2.67], "Al18": [10.38, 7.27, 10.14], "Al19": [1.35, 10.23, -0.14], "Al20": [2.68, 3.59, 2.05], "Al21": [4.5, 5.79, 6.05], "Al22": [10.77, 0.24, 8.13], "Al23": [1.92, 7.55, 5.52], "Al24": [1.2, 6.35, 7.61], "Al25": [5.73, 9.75, 7.4], "Al26": [9.29, 10.25, 0.43], "Al27": [5.04, 4.09, 3.75], "Al28": [6.62, 2.37, 5.86], "Al29": [2.7, 4.02, 9.02], "Al30": [7.94, 3.29, 3.18], "Al31": [1.66, 10.26, 5.07], "Al32": [8.18, 10.51, 6.19], "Al33": [10.55, 4.17, 10.3], "Al34": [7.48, 7.21, 5.86], "Al35": [6.42, 7.04, 2.78], "Al36": [2.02, 4.36, 4.89], "Al37": [6.06, 8.9, 0.35], "Al38": [4.64, 8.32, 5.11], "Al39": [8.88, 5.59, 8.17], "Al40": [1.63, 6.01, 0.58], "Al41": [3.98, 1.18, 9.07], "Al42": [7.18, 4.75, 0.64], "Al43": [5.55, 2.03, 1.54], "Al44": [8.78, 2.62, 7.37], "Al45": [3.51, 8.38, 0.39], "Al46": [9.34, 6.14, 2.41], "Al47": [10.34, 5.14, 5.7], "N48": [0.23, 3.69, 4.44], "N49": [5.63, 1.62, 9.89], "N50": [10.05, 7.76, 2.96], "N51": [3.91, 2.9, 8.22], "N52": [7.1, 3.12, 1.54], "N53": [10.97, 0.22, 9.98], "N54": [10.61, 5.93, 0.98], "N55": [6.92, 8.76, 1.93], "N56": [2.43, 7.35, 1.59], "N57": [1.17, 5.76, 5.88], "N58": [7.54, 6.77, 7.94], "N59": [4.01, 4.24, 5.27], "N60": [8.91, 9.77, 4.66], "N61": [9.94, 2.92, 1.15], "N62": [0.44, 0.64, 4.34], "N63": [1.34, 2.36, 2.03], "O64": [7.81, 0.49, 0.48], "O65": [2.09, 2.67, 5.9], "O66": [2.11, 5.72, 8.95], "O67": [8.9, 4.61, 9.66], "O68": [4.2, 10.71, 7.72], "O69": [7.63, 6.11, 1.67], "O70": [6.78, 3.27, 7.34], "O71": [4.57, 9.62, 1.08], "O72": [3.02, 9.17, 5.45], "O73": [9.3, 10.03, 7.61], "O74": [10.4, 6.51, 8.54], "O75": [9.11, 2.01, 3.49], "O76": [2.49, 4.97, 3.18], "O77": [5.52, 0.72, 2.81], "O78": [7.65, 7.43, 4.01], "O79": [5.82, 6.76, 5.47], "O80": [5.45, 9.88, 4.54], "O81": [2.95, 9.04, 9.32], "O82": [6.18, 4.7, 9.68], "O83": [9.08, 8.48, 9.84], "O84": [1.08, 3.29, 9.18], "O85": [6.74, 9.51, 9.01], "O86": [9.31, 4.34, 6.97], "O87": [0.32, 8.61, 0.16], "O88": [7.3, 8.9, 6.58], "O89": [1.45, 10.5, 6.86], "O90": [1.86, 7.89, 7.26], "O91": [5.19, 5.62, 2.85], "O92": [9.16, 4.6, 3.26], "O93": [9.42, 10.27, 2.18], "O94": [5.35, 7.35, 9.99], "O95": [3.42, 6.83, 4.88], "O96": [2.98, 11.21, 3.88], "O97": [8.21, 1.59, 5.94], "O98": [1.47, 10.12, 1.73], "O99": [6.74, 0.4, 7.42], "O100": [2.67, 4.52, 0.56], "O101": [4.75, 7.98, 3.2], "O102": [4.67, 8.42, 7.0], "O103": [4.6, 5.6, 7.75], "O104": [4.98, 1.72, 5.66], "O105": [6.62, 3.4, 4.35], "O106": [4.33, 3.03, 2.46], "O107": [2.53, 0.9, 10.01], "O108": [0.8, 8.6, 4.63], "O109": [8.37, 2.02, 8.99], "O110": [9.38, 6.77, 5.74], "O111": [10.42, 1.8, 7.26], "Eu112": [1.64, 0.78, 2.92]}}, "gap_in_hse06_ev": 4.61, "gap_in_r2scan_ev": 3.72, "levels": [{"charges": "+1/0", "above_valence_edge_in_hse06_ev": 1.34, "below_conduction_edge_in_hse06_ev": 3.26, "above_valence_edge_in_r2scan_ev": 0.74, "notes_on_hse06": ["Here a carrier lies mainly on the film's atoms beyond the defect's first neighbours at charge +1, in a trap that the film has anyway or that the defect made."]}, {"charges": "0/−1", "above_valence_edge_in_hse06_ev": 3.18, "below_conduction_edge_in_hse06_ev": 1.42, "above_valence_edge_in_r2scan_ev": 2.37}], "vertical_levels": [{"from_charge": "0", "to_charge": "+1", "above_valence_edge_in_hse06_ev": -0.18, "below_conduction_edge_in_hse06_ev": 4.78, "notes_on_hse06": ["Here it lies within the valence band."]}, {"from_charge": "0", "to_charge": "−1", "above_valence_edge_in_hse06_ev": 4.34, "below_conduction_edge_in_hse06_ev": 0.26}, {"from_charge": "−1", "to_charge": "0", "above_valence_edge_in_hse06_ev": 1.96, "below_conduction_edge_in_hse06_ev": 2.64}], "states_in_hse06": [{"charge": "+1", "unpaired_electrons": 7, "carriers": "some trapped elsewhere in the film", "lowest_of_the_charges_tried_at_fermi_levels": "below 1.34 eV", "formation_energy_in_r2scan_ev": 1.36, "correction_included_in_hse06_ev": 0.47, "bonds_of_the_added_Eu": "O at 2.14, O at 2.19, N at 2.27, O at 2.38, O at 2.59, O at 2.66, O at 2.72 Å", "atoms_with_most_spin": [{"atom": "Eu112", "spin": 6.02}, {"atom": "N62", "spin": 0.82, "from_the_added_atom_angstrom": 3.4, "bonds": "Al at 1.87, Al at 1.88, Al at 1.90 Å"}], "other_minima": [{"uncorrected_energy_over_this_in_hse06_ev": 0.69, "unpaired_electrons": 7, "carriers": "on or beside the defect"}], "unpaired_electrons_tried_in_either_method": [7], "starts": {"HSE06": 4, "r²SCAN": 9}, "largest_force_ev_per_angstrom": 0.006, "relaxed_positions_of_atoms_that_moved_over_0.15_angstrom": {"Al10": [4.65, 0.56, 4.59], "Al19": [1.25, 10.08, -0.22], "Al20": [2.64, 3.76, 2.01], "N62": [0.38, 0.62, 4.5], "O77": [5.31, 0.72, 2.85], "O87": [0.33, 8.48, 0.07], "O96": [2.99, 11.26, 4.15], "O98": [1.47, 9.96, 1.61], "Eu112": [2.82, 0.75, 2.15]}}, {"charge": "0", "unpaired_electrons": 6, "carriers": "on or beside the defect", "lowest_of_the_charges_tried_at_fermi_levels": "above 1.34 eV and below 3.18 eV", "formation_energy_in_r2scan_ev": 2.1, "bonds_of_the_added_Eu": "O at 2.13, O at 2.16, N at 2.21, N at 2.52, O at 2.63, O at 2.86, O at 2.94 Å", "atoms_with_most_spin": [{"atom": "Eu112", "spin": 6.03}], "unpaired_electrons_tried_in_either_method": [6], "starts": {"HSE06": 1, "r²SCAN": 10}, "largest_force_ev_per_angstrom": 0.017, "relaxed_positions_of_atoms_that_moved_over_0.15_angstrom": {"Al9": [9.8, 0.36, 3.86], "Al10": [4.8, 0.58, 4.62], "Al20": [2.67, 3.81, 1.98], "Al28": [6.69, 2.54, 5.88], "N62": [0.58, 0.66, 4.27], "N63": [1.31, 2.64, 1.91], "O65": [2.07, 2.79, 5.99], "O77": [5.35, 0.73, 2.87], "O87": [0.34, 8.49, 0.06], "O96": [3.14, 11.34, 4.42], "O98": [1.48, 9.92, 1.61], "O100": [2.75, 4.66, 0.47], "O104": [5.13, 1.79, 5.77], "Eu112": [2.43, 0.85, 2.56]}}, {"charge": "−1", "unpaired_electrons": 7, "carriers": "on or beside the defect", "lowest_of_the_charges_tried_at_fermi_levels": "above 3.18 eV", "formation_energy_in_r2scan_ev": 4.47, "correction_included_in_hse06_ev": -0.06, "bonds_of_the_added_Eu": "O at 2.25, N at 2.32, O at 2.48, N at 2.59, O at 2.80, O at 2.86, O at 2.87 Å", "atoms_with_most_spin": [{"atom": "Eu112", "spin": 6.91}], "unpaired_electrons_tried_in_either_method": [7], "starts": {"HSE06": 1, "r²SCAN": 10}, "largest_force_ev_per_angstrom": 0.023, "relaxed_positions_of_atoms_that_moved_over_0.15_angstrom": {"Al4": [3.64, 2.55, 6.22], "Al8": [0.77, 8.31, 1.79], "Al9": [9.83, 0.37, 3.92], "Al10": [4.81, 0.62, 4.69], "Al20": [2.68, 3.79, 1.93], "Al28": [6.8, 2.64, 5.86], "Al29": [2.67, 3.96, 8.86], "Al31": [1.68, 10.36, 5.21], "Al40": [1.64, 6.02, 0.41], "N57": [1.12, 5.87, 5.76], "N62": [0.57, 0.69, 4.42], "N63": [1.31, 2.66, 1.89], "O65": [1.93, 3.03, 6.21], "O66": [2.03, 5.65, 8.8], "O70": [6.89, 3.41, 7.41], "O72": [3.01, 9.17, 5.21], "O77": [5.31, 0.74, 2.91], "O89": [1.53, 10.44, 7.01], "O96": [3.19, 11.76, 4.95], "O98": [1.53, 9.88, 1.63], "O100": [2.76, 4.61, 0.39], "O104": [5.31, 1.82, 5.78], "O105": [6.7, 3.53, 4.3], "O108": [0.7, 8.68, 4.82], "Eu112": [2.51, 0.86, 2.73]}}]}